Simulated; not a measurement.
{"formula": "Cs2AgClF8", "space_group": "Immm", "property": "orbital make-up of the electronic states", "method": {"name": "r²SCAN, with Löwdin's projections of the states", "program": "our DFT code", "known_error": "In our tests on 61 crystals, our DFT code and VASP agreed within 0.05 eV on a centre and 1 point on a share nine times in ten, but another choice of orbitals often changes a share by 10 to 60% of itself, and typically moves a centre by 0.1 eV, or by 0.3 for an early metal's d and 0.7 for a metal's p."}, "notes": ["Our DFT code projects the states on free atoms' orbitals, made orthogonal by Löwdin's method, and our own script averages over energy, so counts and shares are approximate.", "A shell's centre is the mean energy of the middle 80% of its filled states, over all its element's atoms, and its marks are the means around their 10% and 90% points. Its count includes its share of the bonds, so a formally empty shell has one too.", "What a shell has below the lowest energy that is counted, as in the 2s bands of N, O and F, is left out, so its count can be short.", "Energies are from the valence-band top, and states are counted down to −12 eV, or −17 for Cs 5p. A shell may have gaps between its marks, so its centre is a mean and needn't be a level. Weight in a distant band can pull a mark far out, and the centre too.", "The shares of the highest filled and the lowest empty state are means over any states that are degenerate with them. Those within 0.3 eV can differ, since a flatter band nearby can outweigh that state.", "The rest of the states lies in shells that aren't named, such as most elements' outer s, or in no orbital, as between the atoms. Most metals' empty p shells aren't projected on, so their neighbours' counts and shares take in part of that weight.", "The empty d shell of Cs isn't projected on, so the other atoms' shares take in part of that weight.", "These states are calculated without spin–orbit coupling, which would split Cs 5p.", "The remaining notes are on the crystal's structure and ground state.", "r²SCAN puts Cu's and Ag's filled d levels too high, so such a compound's gap is typically 1 to 2 eV too narrow, and can close."], "structure": {"cell": {"a": 5.349, "b": 6.53, "c": 12.6}, "sites": [["Cs", "4i", 0, 0, 0.2183], ["Ag", "2b", 0, 0.5, 0.5], ["Cl", "2d", 0.5, 0, 0.5], ["F", "4g", 0, 0.2207, 0], ["F", "4j", 0.5, 0, 0.3551], ["F", "8l", 0, 0.2989, 0.389]], "relaxed_in": "r²SCAN", "starting_structure": "a calculated one, made by putting other elements into a structure from the Materials Project or the Crystallography Open Database and relaxing it with the learned potential PET-OMat"}, "values": {"filled_shells": {"Cs 5p": {"electrons_per_atom": 6.0, "centre_eV": -5.03, "lower_mark_eV": -5.6, "upper_mark_eV": -3.6}, "Ag 4d": {"electrons_per_atom": 8.9, "centre_eV": -3.42, "lower_mark_eV": -5.7, "upper_mark_eV": -0.8}, "Cl 3p": {"electrons_per_atom": 3.5, "centre_eV": -4.34, "lower_mark_eV": -6.8, "upper_mark_eV": 0.0}, "F 2p": {"electrons_per_atom": 5.5, "centre_eV": -2.35, "lower_mark_eV": -5.3, "upper_mark_eV": -0.9}}, "shares_within_0.3_eV_of_the_valence_band_top_percent": {"F 2p": 52, "Cl 3p": 46, "Ag 4d": 1, "the rest": 1}, "shares_within_0.3_eV_of_the_conduction_band_bottom_percent": {"F 2p": 53, "Ag 4d": 43, "the rest": 4}, "shares_of_the_highest_filled_state_percent": {"F 2p": 52, "Cl 3p": 43, "Ag 4d": 5, "the rest": 1}, "shares_of_the_lowest_empty_state_percent": {"F 2p": 54, "Ag 4d": 43, "the rest": 3}}, "ground_state": {"method": "r²SCAN", "program": "our DFT code", "energy_above_hull_meV_per_atom": 11, "magnetic_order": "none"}, "notes_on_the_results": {"notes": ["The highest energy at which Cs 5p holds most of the states is −4.74 eV, with no empty range between that and the next filled states."]}, "run_times": {"this_property": ["Our DFT code, r²SCAN single point with density of states (12 atoms, 5×5×5 k-mesh, 11×11×11 k-mesh for the density of states): 28 s on 16 vCPUs (Intel Xeon)."]}}